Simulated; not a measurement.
{"formula": "La2SnS5", "space_group": "Pbam", "property": "surface energy and band edges", "of": {"face": "(0 1 0)", "termination": "S, with La at 0.37 Å beneath it as cut"}, "method": {"name": "r²SCAN on a slab, with HSE06 for the band edges that are marked so", "program": "dft", "known_error": "In our tests on ten faces, ionisation energies were on average 0.4 eV off in HSE06 and 0.8 in r²SCAN, and up to 1.1 and 1.7 too low (MgO), and seven faces' affinities 0.3 and 0.4 eV off on average, and up to 0.9 and 1.2; the surface energy is untested."}, "notes": ["The cut breaks 18.7 La–S (3.04 to 3.10 Å) bonds per nm², for the two new faces together.", "The slab is bare and stoichiometric. A learned potential (PET-OMat) chose its cut and starting positions, from which r²SCAN relaxed it, with its middle held. A reconstruction may have been missed.", "The values leave out spin–orbit coupling."], "caution": "The crystal's structure or ground state is in some doubt; see the notes after the results.", "structure": {"cell": {"a": 7.978, "b": 11.352, "c": 4.024}, "sites": [["La", "4g", 0.0742, 0.3312, 0], ["Sn", "2b", 0, 0, 0.5], ["S", "2d", 0, 0.5, 0.5], ["S", "4g", 0.1867, 0.0697, 0], ["S", "4h", 0.1431, 0.7987, 0.5]], "relaxed_in": "r²SCAN", "starting_structure": "a calculated one from the Materials Project", "slab": {"atoms": 32, "thickness_A": 22.7, "surface_cell": {"a": 4.02, "b": 7.98, "gamma": 90.0}}}, "values": {"surface_energy_J_per_m2": 0.83, "ionisation_energy_eV": 4.32, "electron_affinity_eV": 4.12, "ionisation_energy_hse06_eV": 4.58, "electron_affinity_hse06_eV": 3.99, "gap_at_face_eV": 0.2, "tensile_surface_stress_averaged_over_directions_N_per_m": -0.6, "outer_atoms_move_out_from_slab_middle_A": {"S": 0.09}}, "ground_state": {"method": "r²SCAN", "program": "dft", "energy_above_hull_meV_per_atom": 0, "magnetic_order": "none"}, "notes_on_the_results": {"notes": ["Another cut of this face gives 0.71 J/m².", "The remaining notes are on the crystal's structure and ground state.", "In r²SCAN, a gap as narrow as this crystal's is often half the real one, or less."]}, "run_times": {"this_property": ["The learned potential PET-OMat, first guess at the structure, which DFT may not use (16 atoms): 8 s on 4 vCPUs (AMD EPYC).", "The learned potential PET-OMat, screening and relaxations of candidate slabs, 3 runs (at most 128 atoms): from 33 s (1 face) to 8.7 min (14 faces) on 16 vCPUs (AMD EPYC), summing to 10 min.", "r²SCAN relaxation in a fixed cell, 8 runs (cell with vacuum): from 22 s (32 atoms, 9 k-points, 7 steps) to 3.2 min (112 atoms, 4 k-points, 8 steps) on 16 vCPUs, summing to 8.5 min.", "r²SCAN single point, 9 runs: from 14 s (32 atoms, 48 k-points) to 96 s (112 atoms, 9 k-points, cell with vacuum) on 16 vCPUs (AMD EPYC), summing to 6.1 min.", "r²SCAN single point, 7 runs: from 21 s (16 atoms, 105 k-points) to 52 s (32 atoms, 8 k-points, cell with vacuum) on 4 vCPUs (AMD EPYC), summing to 3.8 min.", "r²SCAN single point with band energies, 4 runs (cell with vacuum): from 50 s (32 atoms, 28 k-points, bands at 26 k-points) to 3.5 min (112 atoms, 9 k-points, bands at 14 k-points) on 16 vCPUs (AMD EPYC), summing to 7.1 min.", "r²SCAN single point with band energies, 2 runs (16 atoms, bands at 1 k-point): 17 s (48 k-points) and 20 s (72 k-points) on 4 vCPUs (AMD EPYC).", "HSE06 single point with band energies, 2 runs (16 atoms, 48 k-points): 30 s (bands at 1 k-point) and 40 s (bands at 4 k-points) on 32 vCPUs (AMD EPYC).", "HSE06 single point, 3 runs (cell with vacuum): from 4.3 min (16 atoms, 12 k-points) to 21 min (32 atoms, 8 k-points) on 16 vCPUs (AMD EPYC), summing to 39 min.", "HSE06 single point, out of memory (80 atoms, 4 k-points, cell with vacuum): 57 s on 16 vCPUs (AMD EPYC).", "Together these used 20 vCPU-hours.", "These runs were for 4 cuts of its faces together."]}}